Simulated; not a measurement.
{"formula": "HfTi3N4", "space_group": "Cmmm", "property": "shifts of the vibrations at Γ with pressure", "method": {"name": "harmonic modes at Γ, from force constants by perturbation theory in r²SCAN, in cells with 2% less and more volume, with the shape and atoms relaxed", "program": "The DFT code, with our own scripts for the modes and their slopes", "known_error": "In our only test on a metal, Sb, the slope was nearly twice the measured one, while in 14 insulators without moments, half of 62 measured slopes, all under 10 cm⁻¹ per GPa, were met within 0.4."}, "notes": ["A Grüneisen parameter is −d ln ν/d ln V, and a slope is that times the frequency over the bulk modulus, both at zero pressure and 0 K.", "In our tests, two codes' Grüneisen parameters differed by up to 0.15 for lines above 170 cm⁻¹, and mostly by up to 0.4 for those from 90 to 150, and none under 90 was compared. For a line near 90 cm⁻¹ that pressure softens fast, they were −5.9 and −4.4.", "In our tests on 20 non-magnetic metals in r²SCAN, 1.5 times the k-points along each axis changed the highest line's Grüneisen parameter by 3% or less in 18, and by 10 and 14% in the other two.", "The k-points can move a metal's low modes far: in our tests a denser mesh raised one by half in one metal, and made a large imaginary one real in another.", "The values leave out spin–orbit coupling."], "caution": "Some of these results are doubtful; see the notes after them.", "values": {"highest_mode_slope_cm-1_per_GPa": 3.1, "highest_mode_gruneisen_parameter": 1.42, "least_gruneisen_parameter_of_modes_from_50_cm-1": 1.39, "modes": [{"frequency_cm-1": 137, "symmetry": "B2u", "allowed_in": "infrared", "gruneisen_parameter": 4.5, "slope_cm-1_per_GPa": 2.2, "kinetic_energy_and_motion": "Ti 78%, Hf 20%"}, {"frequency_cm-1": 155, "symmetry": "B3u", "allowed_in": "infrared", "gruneisen_parameter": 3.0, "slope_cm-1_per_GPa": 1.7, "kinetic_energy_and_motion": "Ti 75%, Hf 22%"}, {"frequency_cm-1": 160, "symmetry": "B1u", "allowed_in": "infrared", "gruneisen_parameter": 2.4, "slope_cm-1_per_GPa": 1.4, "kinetic_energy_and_motion": "Ti 50%, Hf 46%"}, {"frequency_cm-1": 167, "symmetry": "Au", "allowed_in": "neither Raman nor infrared", "gruneisen_parameter": 3.7, "slope_cm-1_per_GPa": 2.2, "kinetic_energy_and_motion": "Ti 100%"}, {"frequency_cm-1": 213, "symmetry": "B2u", "allowed_in": "infrared", "gruneisen_parameter": 2.45, "slope_cm-1_per_GPa": 1.8, "kinetic_energy_and_motion": "Ti 79%, Hf 20%"}, {"frequency_cm-1": 240, "symmetry": "B1u", "allowed_in": "infrared", "gruneisen_parameter": 1.39, "slope_cm-1_per_GPa": 1.2, "kinetic_energy_and_motion": "Ti 91%"}, {"frequency_cm-1": 245, "symmetry": "B3u", "allowed_in": "infrared", "gruneisen_parameter": 1.6, "slope_cm-1_per_GPa": 1.4, "kinetic_energy_and_motion": "Ti 71%, Hf 26%"}, {"frequency_cm-1": 267, "symmetry": "B3u", "allowed_in": "infrared", "gruneisen_parameter": 1.69, "slope_cm-1_per_GPa": 1.6, "kinetic_energy_and_motion": "Ti 96%"}, {"frequency_cm-1": 272, "symmetry": "B2u", "allowed_in": "infrared", "gruneisen_parameter": 1.78, "slope_cm-1_per_GPa": 1.7, "kinetic_energy_and_motion": "Ti 87%"}, {"frequency_cm-1": 477, "symmetry": "B1u", "allowed_in": "infrared", "gruneisen_parameter": 2.12, "slope_cm-1_per_GPa": 3.6, "kinetic_energy_and_motion": "N 85%; stretches Ti–N"}, {"frequency_cm-1": 477, "symmetry": "B3u", "allowed_in": "infrared", "gruneisen_parameter": 2.09, "slope_cm-1_per_GPa": 3.5, "kinetic_energy_and_motion": "N 85%; stretches Ti–N"}, {"frequency_cm-1": 479, "symmetry": "B3g", "allowed_in": "Raman", "gruneisen_parameter": 1.83, "slope_cm-1_per_GPa": 3.1, "kinetic_energy_and_motion": "N 100%; stretches Ti–N"}, {"frequency_cm-1": 485, "symmetry": "B1g", "allowed_in": "Raman", "gruneisen_parameter": 1.7, "slope_cm-1_per_GPa": 2.9, "kinetic_energy_and_motion": "N 100%; stretches Ti–N"}, {"frequency_cm-1": 500, "symmetry": "B2u", "allowed_in": "infrared", "gruneisen_parameter": 1.89, "slope_cm-1_per_GPa": 3.3, "kinetic_energy_and_motion": "N 83%, Ti 16%; stretches Ti–N"}, {"frequency_cm-1": 533, "symmetry": "B1g", "allowed_in": "Raman", "gruneisen_parameter": 1.51, "slope_cm-1_per_GPa": 2.8, "kinetic_energy_and_motion": "N 100%; stretches Ti–N"}, {"frequency_cm-1": 552, "symmetry": "B3u", "allowed_in": "infrared", "gruneisen_parameter": 1.83, "slope_cm-1_per_GPa": 3.5, "kinetic_energy_and_motion": "N 92%; stretches Hf–N and Ti–N"}, {"frequency_cm-1": 554, "symmetry": "B1u", "allowed_in": "infrared", "gruneisen_parameter": 1.84, "slope_cm-1_per_GPa": 3.6, "kinetic_energy_and_motion": "N 92%; stretches Ti–N and Hf–N"}, {"frequency_cm-1": 556, "symmetry": "B2u", "allowed_in": "infrared", "gruneisen_parameter": 1.65, "slope_cm-1_per_GPa": 3.2, "kinetic_energy_and_motion": "N 96%"}, {"frequency_cm-1": 576, "symmetry": "B2g", "allowed_in": "Raman", "gruneisen_parameter": 1.65, "slope_cm-1_per_GPa": 3.3, "kinetic_energy_and_motion": "N 100%; stretches Hf–N and Ti–N"}, {"frequency_cm-1": 579, "symmetry": "Ag", "allowed_in": "Raman", "gruneisen_parameter": 1.67, "slope_cm-1_per_GPa": 3.4, "kinetic_energy_and_motion": "N 100%; stretches Hf–N and Ti–N"}, {"frequency_cm-1": 628, "symmetry": "Ag", "allowed_in": "Raman", "gruneisen_parameter": 1.42, "slope_cm-1_per_GPa": 3.1, "kinetic_energy_and_motion": "N 100%; stretches Hf–N and Ti–N"}], "bulk_modulus_GPa": 284, "percent_change_of_axes_for_1_percent_of_volume": {"a": 0.33, "b": 0.32, "c": 0.34}}, "structure": {"cell": {"a": 6.098, "b": 8.631, "c": 3.06}, "sites": [["Hf", "2a", 0, 0, 0], ["Ti", "2b", 0.5, 0, 0], ["Ti", "4f", 0.25, 0.25, 0.5], ["N", "4h", 0.2571, 0, 0.5], ["N", "4i", 0, 0.2537, 0]], "relaxed_in": "r²SCAN", "starting_structure": "a calculated one from the Alexandria database"}, "ground_state": {"method": "r²SCAN", "program": "dft", "energy_above_hull_meV_per_atom": 31, "magnetic_order": "none"}, "notes_on_the_results": {"notes": ["If it's really a metal, free electrons largely hide the infrared lines.", "A separate calculation of its harmonic spectrum, by frozen waves, found no imaginary mode at its own wavevectors."]}, "run_times": {"this_property": ["r²SCAN relaxation in a fixed cell, 6 runs (8 atoms, 1,024 k-points): from 9 s (1 step) to 15 s (3 steps) on 16 vCPUs (AMD EPYC), summing to 76 s.", "r²SCAN DFPT Γ-point phonons with their ground state, 3 runs (8 atoms, 1,024 k-points): 9.0 to 9.4 min each on 16 vCPUs (AMD EPYC), summing to 27 min.", "Together these used 7.7 vCPU-hours."]}}